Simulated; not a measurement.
{"material": "amorphous Al₀.₈Ca₀.₂O₁.₄ on 4H-SiC", "family": "amorphous insulators on GaN and silicon carbide", "design": {"channel": "4H-SiC", "host": "Al", "guest": "Ca", "share": 0.2, "nitrogen": 0}, "what": "band alignment of amorphous Al₀.₈Ca₀.₂O₁.₄ on 4H-SiC(0001)", "method": "The line-up is the mean of 10 stacks in r²SCAN, and the insulator's edges are the median of 6 vibrating cells in dielectric-dependent PBE0. All were quenched with the learned potential PET-MAD. The channel's edges are HSE06's, with spin–orbit coupling. The code is our DFT code, but for the channel's lattice and spin–orbit shift and the permittivity, which are VASP's. The interfaces are abrupt, with no interlayer. A stack has a gap if r²SCAN gives it over 0.3 eV at its one k-point. The others are averaged in, and the barriers are unsound if they are the majority. VASP is version 6.6.1, in our patched build r9 for the channel, and our patched build r10 for the permittivity. Stacks and cells of the glass are tested by their structures, with limits of our own, and those that fail are left out of the means. A stack fails if no chain of bonds leads through its insulator, if it holds a molecule of N₂, or if it partly crystallised. A cell of the glass fails for either of the last two reasons, and also counts as partly crystallised if neighbouring cations' bond-order vectors q₆ overlap by over 0.5 on average. One with a bond between two anions is also run in r²SCAN on 2×2×2 k-points, and fails unless it has a gap of at least 0.5 eV there. Any that fail several tests are counted under only one. The method's own check against measurements was made without these tests. PET-MAD gives forces in two ways, as the gradient of its energy and by a quicker direct prediction, which needn't agree with it. The glass alone was quenched with the gradient. The stacks, and the glasses in the method's own check against measurements, were quenched with the direct forces. On average, the middles of the stacks' films are 91% as dense as the glass. The optical permittivity is from r²SCAN in VASP.", "check_against_measurements": {"summary": "Barriers for holes were compared with 18 photoemission values from three groups, mostly of simple oxides on GaN. A change of insulator within one group's values was 0.63 eV off, against 1.03 eV for predicting no change, but among the metal oxides alone it was hardly better than predicting no change. Barriers for electrons failed the same check (1.6 eV off, no better than no change), and oxynitrides, the interface's own dipole and the other properties are unchecked.", "properties": {"barrier for holes": {"bar": "missed, with an error in a change of 0.63 eV, where 0.5 was allowed and predicting no change gives 1.03", "least_change_taken_as_resolved": "0.65 eV"}}, "failed": {"barrier for electrons": "an error in a change of 1.63 eV, against a bar of 0.50 and 1.60 for predicting no change"}}, "known_limit": "Against 12 measured cases on GaN and SiC, ten of this method's conduction edges were within about 0.8 eV, as often high as low. MgO's was about 3 eV too low, and that of an oxide of Al and Ti 1.5 eV too high. So a change in the barrier for electrons between insulators was no better than predicting none.", "caveats": ["By our own rule, a cell is partly crystallised if its cations' strongest Bragg peak is over half a perfect crystal's. Glassy ones have 0.15 to 0.4 of it, and some lie between.", "The hybrid's gaps of these glasses can miss those of real films by about 2 eV either way. Silica's is 9.9 eV against a measured 8.9 (Afanas'ev and Stesmans, 2000), and MgO's barriers on GaN are 2.3 eV for holes and 0.1 for electrons, against a measured 1.2 and 2.8 (Supardan and colleagues, 2019)."], "against_photoemission": "This very pair wasn't compared. In the check's Al₂O₃ on 4H-SiC, the insulator's conduction edge over the channel's valence edge is 0.82 eV below one group's measured value, and the barrier for holes is 0.71 eV above one group's measured value. This design may miss by another amount.", "percent_of_stacks_with_a_gap": 100.0, "channel_gap_ev": 3.137, "values": {"electron_barrier_ev": 1.321, "hole_barrier_ev": 2.506, "insulator_gap_ev": 6.964, "density_g_cm3": 2.839, "optical_permittivity": 2.676}, "standard_errors_of_sampling": {"electron_barrier_ev": 0.105, "hole_barrier_ev": 0.132, "insulator_gap_ev": 0.078, "density_g_cm3": 0.044, "optical_permittivity": 0.029}, "tests_of_the_structures": {"stacks": {"calculated": 10, "passed": 10}, "cells_of_the_glass": {"calculated": 6, "passed": 6}}, "definitions": "The barrier for holes is the channel's valence edge less the insulator's, and that for electrons is the insulator's conduction edge less the channel's. By our own rule, the glass's valence edge passes over one filled level for every 20 anions, which in oxides usually puts it 0.2 to 0.7 eV under the highest, and with nitrogen can put it further. Its conduction edge passes over up to as many empty levels that are spread over fewer than ten atoms.", "run_times": ["r²SCAN and HSE06 on the channel's crystal in our DFT code (8 atoms): 8 s on 16 vCPUs (Intel Xeon).", "melt and quench of the insulator on the channel with PET-MAD, 10 runs (288 atoms): 1,172 to 2,865 s each on 16 vCPUs (AMD EPYC).", "r²SCAN relaxation of the stack in our DFT code, 10 runs (384 atoms): 182 to 597 s each on 16 vCPUs (Intel Xeon).", "melt, quench and vibrations of the glass with PET-MAD, on its energy's gradient, 6 runs (120 atoms): 3,834 to 4,713 s each on 4 vCPUs (AMD EPYC, Intel Xeon).", "r²SCAN relaxation of the glass in our DFT code, 6 runs (120 atoms): 92 to 249 s each on 16 vCPUs (AMD EPYC, Intel Xeon).", "levels of the glass in our DFT code, once with HSE06 and twice with dielectric-dependent PBE0, 6 runs (120 atoms): 157 to 395 s each on 16 vCPUs (AMD EPYC, Intel Xeon)."]}